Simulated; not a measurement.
{"formula": "RaCe2CoS5", "space_group": "I4/mcm", "property": "electric field gradients and quadrupole couplings", "method": {"name": "r²SCAN", "program": "dft", "known_error": "In our tests on 74 crystals, none a known magnet or with a U, 83 quadrupole couplings lay typically 10% from the measured ones, but small ones can be far off, and in four salts with nearly degenerate d orbitals Fe's Mössbauer splittings were mostly 1.6 to 3 times too large."}, "notes": ["The gradients are for atoms at rest. Vzz is the tensor's principal value of largest size. A coupling is the size of eQVzz/h, for the isotope's tabulated quadrupole moment Q (Stone, IAEA, INDC(NDS)-0833, 2021). A site's number counts its element's sites in the structure's order.", "Spin–orbit coupling is left out, which can move the gradients at and beside Ce. In our tests it moved some heavy elements' by next to nothing, and Bi's in Bi₂Se₃ by over half.", "We haven't compared a gradient at Ra with measurement, so the known error doesn't cover it.", "The remaining notes are on the crystal's structure and ground state.", "Nearly all the compounds of Ra from which the hull is built are copies of like elements' compounds, so a missing competing phase is likelier than usual.", "r²SCAN leaves the 4f electron of trivalent Ce at the Fermi level, which can make an insulator a metal. A partly filled 4f shell has several states in r²SCAN, and a calculation can end in one that is up to 0.1 eV per atom above the lowest.", "Beside the open 4f shell of trivalent Ce, Eu or Yb, the gap in r²SCAN usually opens at the 4f levels, and was 4 to 8 times too narrow in our tests on five oxides.", "r²SCAN can choose the wrong magnetic order, or give one to a crystal that really has none."], "caution": "The crystal's structure or ground state is in some doubt; see the notes after the results.", "structure": {"cell": {"a": 7.945, "c": 13.654}, "sites": [["Ra", "4a", 0, 0, 0.25], ["Ce", "8h", 0.164, 0.664, 0], ["Co", "4b", 0, 0.5, 0.25], ["S", "4c", 0, 0, 0], ["S", "16l", 0.1449, 0.6449, 0.3654]], "relaxed_in": "r²SCAN", "starting_structure": "a guess, made by putting other elements into another crystal's structure, with its cell estimated from like compounds, by learned potentials and a fit to DFT's volumes"}, "values": {"sites": {"Ra": {"Vzz_1e21_V_per_m2": -8.95, "asymmetry": 0.0}, "Ce": {"Vzz_1e21_V_per_m2": null}, "Co": {"Vzz_1e21_V_per_m2": -4.28, "asymmetry": 0.05, "Vzz_axis": "along c", "isotope": "59Co", "quadrupole_coupling_size_MHz": 43.5, "highest_NQR_line_MHz": 9.32}, "S1": {"Vzz_1e21_V_per_m2": -2.72, "asymmetry": 0.09, "isotope": "33S", "quadrupole_coupling_size_MHz": 4.57, "highest_NQR_line_MHz": 2.29}, "S2": {"Vzz_1e21_V_per_m2": 2.47, "asymmetry": 0.23, "isotope": "33S", "quadrupole_coupling_size_MHz": 4.14, "highest_NQR_line_MHz": 2.09}}}, "ground_state": {"method": "r²SCAN", "program": "dft", "energy_above_hull_meV_per_atom": 0, "magnetic_order": "antiferromagnetic"}, "notes_on_the_results": {"notes": ["In 10²¹ V/m², Vzz comes out as +4.28 (asymmetry 0.49) at Ce. That isn't given as a value, since the f shell may be partly filled, and this calculation can't be relied on for which of its orbitals are filled.", "By Löwdin's projections, Co's d orbitals hold 7.50 electrons, and dxy + dx²−y² − (dxz + dyz)/2 − dz² is −0.05, with z along the axis of Vzz. These counts move charge from anions to cations, so they compare only between sites with like neighbours, and to about 0.03 electron. A positive imbalance makes Vzz more positive, but uneven p orbitals, which aren't counted, often outweigh it.", "The gradients are those of the magnetic state, whose order, uneven filling of the orbitals or slight distortion can give a site a gradient or an asymmetry that the structure's symmetry forbids. Where it makes a site's atoms differ, the largest is given. Vzz runs from +2.38 to +2.47 at S2. An NQR line leaves out the hyperfine field of that order, which would split it.", "The remaining notes are on the crystal's structure and ground state.", "In its magnetic order, a distortion shifts atoms by up to 0.03 Å, which is averaged out in the structure that is given.", "The ground state's band edges weren't searched for again with spin–orbit coupling, so its gap with that may be too wide."]}, "run_times": {"this_property": ["r²SCAN single point with electric field gradients, with its SCF unconverged, 2 runs (36 atoms, 100 k-points, spin-polarised): 16 to 32 min each on 16 vCPUs (Intel Xeon).", "r²SCAN single point with electric field gradients (36 atoms, 100 k-points, spin-polarised): 36 min on 32 vCPUs (Intel Xeon).", "r²SCAN single point, with its SCF unconverged (36 atoms, 100 k-points, spin-polarised): 15 min on 16 vCPUs (Intel Xeon).", "r²SCAN single point (36 atoms, 100 k-points, spin-polarised): 37 min on 32 vCPUs (Intel Xeon).", "Together these used 56 vCPU-hours."]}}